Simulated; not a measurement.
{"series": "The ions of MCp(CO)(NMe3), in the gas", "what_changes": "the central atom, M", "about": "These values are gathered from the members' own records, and the series may have further members that aren't given here. A pair of members is compared in the methods that have both. The methods disagree on it if two put it in opposite orders, each by more than any stated margin, and it's otherwise too close to tell if one is within that margin. Signs are counted likewise. A percentage is null where the mean size is within the margin. Agreement between methods doesn't show that they're right.", "quantities": [{"quantity": "the vertical ionisation energy, in eV", "methods_and_checks": ["Single points in PySCF, in a triple-zeta basis with diffuse functions (quadruple zeta for CCSD(T)), on ωB97X-D3(BJ) structures, with a shared spin–orbit shift and, unless the value is vertical, zero-point energy. A member may never have been made. The check that follows covers only the members that are marked as within it. On 24 measured vertical ionisation energies of transition metals' compounds (d⁰ and d¹⁰ halides and oxides, metallocenes and two carbonyls), ωB97M-V is off by a mean of 0.22 eV (2.3%), which passes the limit of 5% that was set beforehand, as do its trends."], "members": [{"member": "CoCp(CO)(NMe3)", "note": "The methods disagree on the spin of CoCp(CO)(NMe3): the singlet is lower in r²SCAN-D4 and B2GP-PLYP-D3(BJ), by up to 1.24 eV. The relaxed CoCp(CO)(NMe3) is taken as the triplet in every method. In the reference determinant of B2GP-PLYP-D3(BJ), CoCp(CO)(NMe3)⁺ at the neutral's structure is a mixture of spins (⟨S²⟩ is 1.30, against 0.75 for a pure doublet), which makes B2GP-PLYP-D3(BJ) less sure. Its own record has more doubts.", "ωB97M-V": 6.13, "PBE0-D3(BJ)": 6.15, "r²SCAN-D4": 5.98, "B2GP-PLYP-D3(BJ)": 5.98}, {"member": "RhCp(CO)(NMe3)", "ωB97M-V": 6.28, "PBE0-D3(BJ)": 6.19, "r²SCAN-D4": 6.16, "B2GP-PLYP-D3(BJ)": 6.35}, {"member": "IrCp(CO)(NMe3)", "ωB97M-V": 6.09, "PBE0-D3(BJ)": 6.04, "r²SCAN-D4": 6.0, "B2GP-PLYP-D3(BJ)": 6.17}], "agreement": {"margin": 0.05, "all methods": {"on_each_member's_sign": {"agree": 3, "disagree": 0}, "on_each_pair's_order": {"agree": 1, "disagree": 1, "too_close_to_tell": 1}}, "PBE0-D3(BJ) against ωB97M-V": {"on_each_member's_sign": {"agree": 3, "disagree": 0}, "on_each_pair's_order": {"agree": 1, "disagree": 0, "too_close_to_tell": 2}, "mean_difference": -0.04, "mean_absolute_difference_as_percent_of_the_mean_size": 0.9, "mean_absolute_difference_in_changes_between_members_as_percent_of_their_mean_size": 57.9}, "r²SCAN-D4 against ωB97M-V": {"on_each_member's_sign": {"agree": 3, "disagree": 0}, "on_each_pair's_order": {"agree": 2, "disagree": 0, "too_close_to_tell": 1}, "mean_difference": -0.12, "mean_absolute_difference_as_percent_of_the_mean_size": 1.9, "mean_absolute_difference_in_changes_between_members_as_percent_of_their_mean_size": 31.6}, "B2GP-PLYP-D3(BJ) against ωB97M-V": {"on_each_member's_sign": {"agree": 3, "disagree": 0}, "on_each_pair's_order": {"agree": 2, "disagree": 0, "too_close_to_tell": 1}, "mean_difference": 0.0, "mean_absolute_difference_as_percent_of_the_mean_size": 1.6, "mean_absolute_difference_in_changes_between_members_as_percent_of_their_mean_size": 121.1}}}, {"quantity": "the adiabatic ionisation energy, in eV", "methods_and_checks": ["Single points in PySCF, in a triple-zeta basis with diffuse functions (quadruple zeta for CCSD(T)), on ωB97X-D3(BJ) structures, with a shared spin–orbit shift and, unless the value is vertical, zero-point energy. A member may never have been made. Each ion has the lowest form that any start reached. Other isomers weren't searched for, and may lie lower. The check that follows covers only the members that are marked as within it. On 23 measured adiabatic ionisation energies of transition metals' compounds (small oxides, carbonyls, Cp compounds and three monofluorides), ωB97M-V is off by a mean of 0.22 eV (2.9%), which passes the limit of 5% that was set beforehand, as do its trends."], "members": [{"member": "CoCp(CO)(NMe3)", "note": "The methods disagree on the spin of CoCp(CO)(NMe3): the singlet is lower in r²SCAN-D4 and B2GP-PLYP-D3(BJ), by up to 1.24 eV. The relaxed CoCp(CO)(NMe3) is taken as the triplet in every method. In the reference determinant of B2GP-PLYP-D3(BJ), CoCp(CO)(NMe3) is a mixture of spins (⟨S²⟩ is 2.52, against 2.00 for a pure triplet), which makes B2GP-PLYP-D3(BJ) less sure. Its own record has more doubts.", "ωB97M-V": 5.66, "PBE0-D3(BJ)": 5.73, "r²SCAN-D4": 5.58, "B2GP-PLYP-D3(BJ)": 5.3}, {"member": "RhCp(CO)(NMe3)", "ωB97M-V": 6.02, "PBE0-D3(BJ)": 5.99, "r²SCAN-D4": 6.03, "B2GP-PLYP-D3(BJ)": 6.17}, {"member": "IrCp(CO)(NMe3)", "ωB97M-V": 5.87, "PBE0-D3(BJ)": 5.86, "r²SCAN-D4": 5.88, "B2GP-PLYP-D3(BJ)": 6.0}], "agreement": {"margin": 0.05, "all methods": {"on_each_member's_sign": {"agree": 3, "disagree": 0}, "on_each_pair's_order": {"agree": 3, "disagree": 0}}, "PBE0-D3(BJ) against ωB97M-V": {"on_each_member's_sign": {"agree": 3, "disagree": 0}, "on_each_pair's_order": {"agree": 3, "disagree": 0}, "mean_difference": 0.01, "mean_absolute_difference_as_percent_of_the_mean_size": 0.6, "mean_absolute_difference_in_changes_between_members_as_percent_of_their_mean_size": 27.8}, "r²SCAN-D4 against ωB97M-V": {"on_each_member's_sign": {"agree": 3, "disagree": 0}, "on_each_pair's_order": {"agree": 3, "disagree": 0}, "mean_difference": -0.02, "mean_absolute_difference_as_percent_of_the_mean_size": 0.6, "mean_absolute_difference_in_changes_between_members_as_percent_of_their_mean_size": 25.0}, "B2GP-PLYP-D3(BJ) against ωB97M-V": {"on_each_member's_sign": {"agree": 3, "disagree": 0}, "on_each_pair's_order": {"agree": 3, "disagree": 0}, "mean_difference": -0.0267, "mean_absolute_difference_as_percent_of_the_mean_size": 3.6, "mean_absolute_difference_in_changes_between_members_as_percent_of_their_mean_size": 141.7}}}, {"quantity": "the adiabatic electron affinity, in eV", "methods_and_checks": ["Single points in PySCF, in a triple-zeta basis with diffuse functions (quadruple zeta for CCSD(T)), on ωB97X-D3(BJ) structures, with a shared spin–orbit shift and, unless the value is vertical, zero-point energy. A member may never have been made. Each ion has the lowest form that any start reached. Other isomers weren't searched for, and may lie lower. The check that follows covers only the members that are marked as within it. On 36 measured adiabatic electron affinities of transition metals' compounds (mostly oxides and carbonyls, with only two halides), ωB97M-V is off by a mean of 0.20 eV (9.8%), which passes the limit of 12% that was set beforehand, as do its trends."], "members": [{"member": "CoCp(CO)(NMe3)", "note": "CoCp(CO)(NMe3)⁻ has 1 stretched or broken Co–N bond (4.40 Å). Without the long bond, its pieces are C6H5CoO (Hirshfeld charge -0.94) and C3H9N (Hirshfeld charge -0.06). So this value isn't comparable with an intact ion's. The methods disagree on the spin of CoCp(CO)(NMe3): the singlet is lower in r²SCAN-D4 and B2GP-PLYP-D3(BJ), by up to 1.24 eV. The relaxed CoCp(CO)(NMe3) is taken as the triplet in every method. In the reference determinant of B2GP-PLYP-D3(BJ), CoCp(CO)(NMe3) is a mixture of spins (⟨S²⟩ is 2.52, against 2.00 for a pure triplet), which makes B2GP-PLYP-D3(BJ) less sure. Its own record has more doubts.", "ωB97M-V": 0.41, "PBE0-D3(BJ)": 0.46, "r²SCAN-D4": 0.69, "B2GP-PLYP-D3(BJ)": 0.59}, {"member": "RhCp(CO)(NMe3)", "ωB97M-V": 0.13, "PBE0-D3(BJ)": 0.13, "r²SCAN-D4": 0.24, "B2GP-PLYP-D3(BJ)": 0.09}, {"member": "IrCp(CO)(NMe3)", "note": "IrCp(CO)(NMe3)⁻ has 1 stretched or broken Ir–N bond (4.25 Å). Without the long bond, its pieces are C6H5IrO (Hirshfeld charge -0.90) and C3H9N (Hirshfeld charge -0.10). So this value isn't comparable with an intact ion's.", "ωB97M-V": 0.1, "PBE0-D3(BJ)": 0.21, "r²SCAN-D4": 0.3, "B2GP-PLYP-D3(BJ)": 0.09}], "agreement": {"margin": 0.05, "all methods": {"on_each_member's_sign": {"agree": 3, "disagree": 0}, "on_each_pair's_order": {"agree": 2, "disagree": 0, "too_close_to_tell": 1}}, "PBE0-D3(BJ) against ωB97M-V": {"on_each_member's_sign": {"agree": 3, "disagree": 0}, "on_each_pair's_order": {"agree": 2, "disagree": 0, "too_close_to_tell": 1}, "mean_difference": 0.0533, "mean_absolute_difference_as_percent_of_the_mean_size": 25.0, "mean_absolute_difference_in_changes_between_members_as_percent_of_their_mean_size": 35.5}, "r²SCAN-D4 against ωB97M-V": {"on_each_member's_sign": {"agree": 3, "disagree": 0}, "on_each_pair's_order": {"agree": 2, "disagree": 0, "too_close_to_tell": 1}, "mean_difference": 0.197, "mean_absolute_difference_as_percent_of_the_mean_size": 92.2, "mean_absolute_difference_in_changes_between_members_as_percent_of_their_mean_size": 54.8}, "B2GP-PLYP-D3(BJ) against ωB97M-V": {"on_each_member's_sign": {"agree": 3, "disagree": 0}, "on_each_pair's_order": {"agree": 2, "disagree": 0, "too_close_to_tell": 1}, "mean_difference": 0.0433, "mean_absolute_difference_as_percent_of_the_mean_size": 35.9, "mean_absolute_difference_in_changes_between_members_as_percent_of_their_mean_size": 71.0}}}, {"quantity": "the peak of the total cross section for ionisation by electrons, in Å²", "methods_and_checks": ["The binary-encounter-Bethe (BEB) model, on PySCF's Hartree–Fock orbitals with its threshold moved to DFT's ionisation energy, or on G₀W₀'s levels from ωB97X-D3(BJ). Both have core potentials beyond Ne. On 1 measured peak cross section of a transition metal's compound, BEB on Hartree–Fock's levels is off by 0.30 Å² (2.0%), but that is too few to judge."], "members": [{"member": "CoCp(CO)(NMe3)", "note": "Hartree–Fock's electronic state is only partly like DFT's, so the sum on its levels is rougher than usual. The methods disagree on the spin of CoCp(CO)(NMe3): the singlet is lower in r²SCAN-D4 and B2GP-PLYP-D3(BJ), by up to 1.24 eV. The relaxed CoCp(CO)(NMe3) is taken as the triplet in every method. Its own record has more doubts.", "BEB on Hartree–Fock's levels": 26.0, "BEB on G₀W₀'s levels": 31.5}, {"member": "RhCp(CO)(NMe3)", "BEB on Hartree–Fock's levels": 29.8, "BEB on G₀W₀'s levels": 35.5}, {"member": "IrCp(CO)(NMe3)", "BEB on Hartree–Fock's levels": 30.7, "BEB on G₀W₀'s levels": 36.4}], "agreement": {"BEB on G₀W₀'s levels against BEB on Hartree–Fock's levels": {"on_each_member's_sign": {"agree": 3, "disagree": 0}, "on_each_pair's_order": {"agree": 3, "disagree": 0}, "mean_difference": 5.63, "mean_absolute_difference_as_percent_of_the_mean_size": 19.5, "mean_absolute_difference_in_changes_between_members_as_percent_of_their_mean_size": 4.3}}}, {"quantity": "the mean static electronic polarisability, in Å³", "methods_and_checks": ["ωB97M-V without its VV10 term, in PySCF, with all electrons in x2c-TZVPPall and diffuse functions. The polarisability is the electronic part alone, from the dipole in small static fields. The check that follows covers only the members that are marked as within it. On 16 measured polarisabilities (of hydrides, halides, three metallocenes and OsO4), ωB97M-V is off by a mean of 0.31 Å³ (3.6%), which passes the limit of 6% that was set beforehand, as do its trends."], "members": [{"member": "CoCp(CO)(NMe3)", "note": "The methods disagree on the spin of CoCp(CO)(NMe3): the singlet is lower in r²SCAN-D4 and B2GP-PLYP-D3(BJ), by up to 1.24 eV. The relaxed CoCp(CO)(NMe3) is taken as the triplet in every method. In the reference determinant of B2GP-PLYP-D3(BJ), CoCp(CO)(NMe3) is a mixture of spins (⟨S²⟩ is 2.52, against 2.00 for a pure triplet), which makes B2GP-PLYP-D3(BJ) less sure.", "ωB97M-V": 21.3}, {"member": "RhCp(CO)(NMe3)", "ωB97M-V": 22.2}, {"member": "IrCp(CO)(NMe3)", "ωB97M-V": 22.3}]}]}